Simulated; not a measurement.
{"formula": "C12H17PS3", "space_group": "P2_1", "property": "spin–orbit splittings at the band edges", "method": {"name": "r²SCAN with spin–orbit coupling", "program": "dft", "known_error": "In our tests on 11 semiconductors with no atom heavier than tellurium, r²SCAN's split-off energies were typically 5% under the measured ones (in Carrier and Wei, arXiv:cond-mat/0403409), while its gaps are usually too narrow, and its spin splittings have had only one test against measurement (Sakano et al., arXiv:1205.3005)."}, "notes": ["The bands, and so the gap, were made self-consistent with spin–orbit coupling, with no atom moved.", "Coordinates of k are in the reciprocal axes of the conventional cell.", "The remaining notes are on the crystal's structure and ground state.", "In a crystal of molecules, the gap in r²SCAN+rVV10 was typically 35 to 45% narrower than by G₀W₀ in our tests."], "values": {"r²SCAN_gap_without_the_coupling_eV": 3.28, "r²SCAN_gap_with_the_coupling_eV": 3.28, "valence_top_at": "near k = (0.17, 0, 0)", "conduction_bottom_at": "zone-boundary point k = (0.5, 0, 0)", "valence_spin_splitting_meV": 3, "valence_spin_splitting_coefficient_α_eV_Å": "under 0.05", "conduction_spin_splitting_meV": 0, "conduction_spin_splitting_coefficient_α_eV_Å": "under 0.05"}, "structure": {"cell": {"a": 6.549, "b": 7.129, "c": 14.478, "beta": 100.41}, "sites": [["C", "2a", 0.0132, 0, 0.4902], ["C", "2a", 0.0586, 0.033, 0.5861], ["C", "2a", 0.1417, 0.4514, 0.0581], ["C", "2a", 0.1618, 0.0344, 0.4346], ["C", "2a", 0.2116, 0.2634, 0.1034], ["C", "2a", 0.2549, 0.099, 0.6277], ["C", "2a", 0.2869, 0.9021, 0.8016], ["C", "2a", 0.3568, 0.1004, 0.4757], ["C", "2a", 0.3679, 0.7868, 0.116], ["C", "2a", 0.4037, 0.7432, 0.7639], ["C", "2a", 0.4048, 0.1314, 0.5721], ["C", "2a", 0.4348, 0.7283, 0.2178], ["H", "2a", 0.0588, 0.5083, 0.3709], ["H", "2a", 0.0408, 0.4197, 0.9912], ["H", "2a", 0.0512, 0.5328, 0.1005], ["H", "2a", 0.0732, 0.1747, 0.0966], ["H", "2a", 0.1384, 0.4465, 0.5414], ["H", "2a", 0.1247, 0.0092, 0.3596], ["H", "2a", 0.1207, 0.8683, 0.7854], ["H", "2a", 0.2204, 0.8608, 0.1096], ["H", "2a", 0.3263, 0.6269, 0.2383], ["H", "2a", 0.3462, 0.7247, 0.6886], ["H", "2a", 0.3213, 0.1935, 0.0662], ["H", "2a", 0.3296, 0.914, 0.8778], ["H", "2a", 0.369, 0.6131, 0.7979], ["H", "2a", 0.4317, 0.8539, 0.2614], ["H", "2a", 0.473, 0.1283, 0.4327], ["H", "2a", 0.4418, 0.682, 0.3972], ["H", "2a", 0.4812, 0.8824, 0.0947], ["P", "2a", 0.3031, 0.1368, 0.7533], ["S", "2a", 0.1015, 0.3065, 0.7957], ["S", "2a", 0.3172, 0.2622, 0.2286], ["S", "2a", 0.3418, 0.6038, 0.0276]], "relaxed_in": "r²SCAN+rVV10", "starting_structure": "a measured one from the Crystallography Open Database"}, "ground_state": {"method": "r²SCAN+rVV10", "program": "dft", "energy_above_hull_meV_per_atom": 104, "magnetic_order": "none"}, "notes_on_the_results": {"notes": ["Without the coupling, neither edge is a threefold level that lies clear of the other bands, so no split-off energy is given.", "Spins at the valence edge: the band's two branches lie 2.5 meV apart. The edge lies 0.163 Å⁻¹ from Γ, where time reversal makes them meet, and under 1 meV higher than the band there. Near Γ they have no splitting that is linear in k, or one with a coefficient under 0.05 eV Å. The fit gives about 0.011, which is too small to be resolved here.", "Spins at the conduction edge: the band's two branches lie within 1 meV of each other. Near the zone-boundary point k = (0.5, 0, 0) they have no splitting that is linear in k, or one with a coefficient under 0.05 eV Å."]}, "run_times": {"this_property": ["r²SCAN single point, 2 runs (66 atoms): 10 s (18 k-points) and 41 s (60 k-points) on 16 vCPUs.", "r²SCAN single point with band energies, 3 runs (66 atoms, 18 k-points): from 10 s (bands at 11 k-points) to 27 s (bands at 52 k-points) on 16 vCPUs (AMD EPYC), summing to 52 s.", "r²SCAN+SOC single point with band energies (66 atoms, 18 k-points, with a search for the band edges over many further k-points): 3.7 min on 16 vCPUs (Intel Xeon).", "Together these used 87 vCPU-minutes."]}}